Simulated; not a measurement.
{"material": "amorphous Ba₀.₆Hf₀.₄O₁.₄ on 4H-SiC", "family": "amorphous insulators on GaN and silicon carbide", "design": {"channel": "4H-SiC", "host": "Ba", "guest": "Hf", "share": 0.4, "nitrogen": 0}, "what": "one periodic stack of amorphous Ba₀.₆Hf₀.₄O₁.₄ and 4H-SiC(0001), with two interfaces", "formula": "Ba21Hf14C120H24O61Si120", "method": "Quenched from the melt with the learned potential PET-MAD, and partly relaxed in r²SCAN with the channel's inner planes held. The barriers use this stack's line-up, HSE06 edges for the channel, and dielectric-dependent PBE0 edges for the vibrating glass. The channel is two mirrored halves, whose backs are capped with hydrogen and face each other across a gap.", "check_against_measurements": {"summary": "Barriers for holes were compared with 18 photoemission values from three groups, mostly of simple oxides on GaN. A change of insulator within one group's values was 0.63 eV off, against 1.03 eV for predicting no change, but among the metal oxides alone it was hardly better than predicting no change. Barriers for electrons failed the same check (1.6 eV off, no better than no change), and oxynitrides, the interface's own dipole and the other properties are unchecked.", "properties": {"barrier for holes": {"bar": "missed, with an error in a change of 0.63 eV, where 0.5 was allowed and predicting no change gives 1.03", "least_change_taken_as_resolved": "0.65 eV"}}, "failed": {"barrier for electrons": "an error in a change of 1.63 eV, against a bar of 0.50 and 1.60 for predicting no change"}}, "known_limit": "Against 12 measured cases on GaN and SiC, ten of this method's conduction edges were within about 0.8 eV, as often high as low. MgO's was about 3 eV too low, and that of an oxide of Al and Ti 1.5 eV too high. So a change in the barrier for electrons between insulators was no better than predicting none.", "caveats": ["By our own rule, a cell is partly crystallised if its cations' strongest Bragg peak is over half a perfect crystal's. Glassy ones have 0.15 to 0.4 of it, and some lie between.", "The hybrid's gaps of these glasses can miss those of real films by about 2 eV either way. Silica's is 9.9 eV against a measured 8.9 (Afanas'ev and Stesmans, 2000), and MgO's barriers on GaN are 2.3 eV for holes and 0.1 for electrons, against a measured 1.2 and 2.8 (Supardan and colleagues, 2019)."], "quench_ps": 13.8, "partly_crystallised": false, "strongest_bragg_peak_of_the_cations": 0.209, "barriers_ev": {"electrons": 0.348, "holes": 1.749}, "r2scan_gap_at_one_k_point_ev": 0.609, "largest_force_left_ev_angstrom": 0.096, "structure_from_learned_potential": {"lattice_angstrom": [[9.228, 5.328, 0.0], [-9.228, 5.328, 0.0], [0.0, 0.0, 47.391]], "sites_fractional": [["Si", 0.002, 0.5015, 0.5793], ["Si", 0.1662, 0.8323, 0.5797], ["Si", 0.9909, 0.9932, 0.5798], ["Si", 0.1618, 0.3291, 0.5817], ["Si", 0.3372, 0.6683, 0.5806], ["Si", 0.3317, 0.164, 0.5791], ["Si", 0.4979, 0.4986, 0.5797], ["Si", 0.6674, 0.8343, 0.5692], ["Si", 0.4982, 0.0027, 0.5776], ["Si", 0.6693, 0.337, 0.5776], ["Si", 0.8367, 0.6672, 0.5804], ["Si", 0.8277, 0.1641, 0.579], ["C", 0.1702, 0.6674, 0.5659], ["C", 0.3309, 0.9986, 0.5649], ["C", 0.1628, 0.1631, 0.5668], ["C", 0.3315, 0.4981, 0.5667], ["C", 0.5002, 0.8353, 0.5648], ["C", 0.4992, 0.3336, 0.5655], ["C", 0.6675, 0.6654, 0.566], ["C", 0.8325, 0.0016, 0.5636], ["C", 0.665, 0.1684, 0.5645], ["C", 0.8349, 0.5024, 0.5653], ["C", 0.9987, 0.8313, 0.5657], ["C", 0.9976, 0.3314, 0.5663], ["Si", 0.1671, 0.6664, 0.5259], ["Si", 0.3323, 0.9999, 0.5253], ["Si", 0.1661, 0.1661, 0.5263], ["Si", 0.3318, 0.4987, 0.5263], ["Si", 0.4988, 0.8336, 0.5243], ["Si", 0.4991, 0.333, 0.5255], ["Si", 0.6671, 0.6654, 0.5247], ["Si", 0.8344, 0.0015, 0.5241], ["Si", 0.6666, 0.1677, 0.5251], ["Si", 0.8343, 0.5007, 0.5255], ["Si", 0.0002, 0.8328, 0.5258], ["Si", 0.9999, 0.3334, 0.5261], ["C", 0.1667, 0.5, 0.512], ["C", 0.3333, 0.8333, 0.512], ["C", 0.1667, 1.0, 0.512], ["C", 0.3333, 0.3333, 0.512], ["C", 0.5, 0.6667, 0.512], ["C", 0.5, 0.1667, 0.512], ["C", 0.6667, 0.5, 0.512], ["C", 0.8333, 0.8333, 0.512], ["C", 0.6667, 1.0, 0.512], ["C", 0.8333, 0.3333, 0.512], ["C", 0.0, 0.6667, 0.512], ["C", 0.0, 0.1667, 0.512], ["Si", 0.1667, 0.5, 0.472], ["Si", 0.3333, 0.8333, 0.472], ["Si", 0.1667, 1.0, 0.472], ["Si", 0.3333, 0.3333, 0.472], ["Si", 0.5, 0.6667, 0.472], ["Si", 0.5, 0.1667, 0.472], ["Si", 0.6667, 0.5, 0.472], ["Si", 0.8333, 0.8333, 0.472], ["Si", 0.6667, 1.0, 0.472], ["Si", 0.8333, 0.3333, 0.472], ["Si", 0.0, 0.6667, 0.472], ["Si", 0.0, 0.1667, 0.472], ["C", 0.1667, 0.6667, 0.4587], ["C", 0.3333, 0.0, 0.4587], ["C", 0.1667, 0.1667, 0.4587], ["C", 0.3333, 0.5, 0.4587], ["C", 0.5, 0.8333, 0.4587], ["C", 0.5, 0.3333, 0.4587], ["C", 0.6667, 0.6667, 0.4587], ["C", 0.8333, 0.0, 0.4587], ["C", 0.6667, 0.1667, 0.4587], ["C", 0.8333, 0.5, 0.4587], ["C", 0.0, 0.8333, 0.4587], ["C", 0.0, 0.3333, 0.4587], ["Si", 0.1667, 0.6667, 0.4189], ["Si", 0.3333, 0.0, 0.4189], ["Si", 0.1667, 0.1667, 0.4189], ["Si", 0.3333, 0.5, 0.4189], ["Si", 0.5, 0.8333, 0.4189], ["Si", 0.5, 0.3333, 0.4189], ["Si", 0.6667, 0.6667, 0.4189], ["Si", 0.8333, 0.0, 0.4189], ["Si", 0.6667, 0.1667, 0.4189], ["Si", 0.8333, 0.5, 0.4189], ["Si", 0.0, 0.8333, 0.4189], ["Si", 0.0, 0.3333, 0.4189], ["C", 1.0, 0.5, 0.4057], ["C", 0.1667, 0.8333, 0.4057], ["C", 0.0, 0.0, 0.4057], ["C", 0.1667, 0.3333, 0.4057], ["C", 0.3333, 0.6667, 0.4057], ["C", 0.3333, 0.1667, 0.4057], ["C", 0.5, 0.5, 0.4057], ["C", 0.6667, 0.8333, 0.4057], ["C", 0.5, 1.0, 0.4057], ["C", 0.6667, 0.3333, 0.4057], ["C", 0.8333, 0.6667, 0.4057], ["C", 0.8333, 0.1667, 0.4057], ["Si", 1.0, 0.5, 0.3657], ["Si", 0.1667, 0.8333, 0.3657], ["Si", 0.0, 0.0, 0.3657], ["Si", 0.1667, 0.3333, 0.3657], ["Si", 0.3333, 0.6667, 0.3657], ["Si", 0.3333, 0.1667, 0.3657], ["Si", 0.5, 0.5, 0.3657], ["Si", 0.6667, 0.8333, 0.3657], ["Si", 0.5, 1.0, 0.3657], ["Si", 0.6667, 0.3333, 0.3657], ["Si", 0.8333, 0.6667, 0.3657], ["Si", 0.8333, 0.1667, 0.3657], ["C", 0.1667, 0.6667, 0.3524], ["C", 0.3333, 0.0, 0.3524], ["C", 0.1667, 0.1667, 0.3524], ["C", 0.3333, 0.5, 0.3524], ["C", 0.5, 0.8333, 0.3524], ["C", 0.5, 0.3333, 0.3524], ["C", 0.6667, 0.6667, 0.3524], ["C", 0.8333, 0.0, 0.3524], ["C", 0.6667, 0.1667, 0.3524], ["C", 0.8333, 0.5, 0.3524], ["C", 0.0, 0.8333, 0.3524], ["C", 0.0, 0.3333, 0.3524], ["H", 0.1667, 0.6667, 0.3299], ["H", 0.3333, 0.0, 0.3299], ["H", 0.1667, 0.1667, 0.3299], ["H", 0.3333, 0.5, 0.3299], ["H", 0.5, 0.8333, 0.3299], ["H", 0.5, 0.3333, 0.3299], ["H", 0.6667, 0.6667, 0.3299], ["H", 0.8333, 0.0, 0.3299], ["H", 0.6667, 0.1667, 0.3299], ["H", 0.8333, 0.5, 0.3299], ["H", 0.0, 0.8333, 0.3299], ["H", 0.0, 0.3333, 0.3299], ["Si", 0.0021, 0.5002, 0.9988], ["Si", 0.1678, 0.8306, 0.9976], ["Si", 0.9971, 0.9976, 0.9985], ["Si", 0.1689, 0.3347, 0.9987], ["Si", 0.3281, 0.6621, 0.9999], ["Si", 0.3306, 0.1694, 0.9977], ["Si", 0.503, 0.51, 0.9994], ["Si", 0.6686, 0.8379, 0.0096], ["Si", 0.5006, 0.0083, 0.9977], ["Si", 0.6626, 0.3397, 0.9983], ["Si", 0.8371, 0.6681, 0.0097], ["Si", 0.8315, 0.1699, 0.9978], ["C", 0.1655, 0.6667, 0.0134], ["C", 0.3317, 0.0005, 0.0119], ["C", 0.1627, 0.1641, 0.0125], ["C", 0.3347, 0.5018, 0.0137], ["C", 0.4989, 0.8349, 0.0122], ["C", 0.4978, 0.3385, 0.0124], ["C", 0.6707, 0.6708, 0.0153], ["C", 0.8352, 0.005, 0.0135], ["C", 0.6666, 0.1721, 0.0121], ["C", 0.8341, 0.4997, 0.0135], ["C", 0.0036, 0.8357, 0.0134], ["C", 0.9993, 0.3333, 0.0124], ["Si", 0.1665, 0.6663, 0.0528], ["Si", 0.3333, 0.0006, 0.052], ["Si", 0.1664, 0.1665, 0.0523], ["Si", 0.3325, 0.499, 0.0529], ["Si", 0.4987, 0.834, 0.0535], ["Si", 0.4984, 0.3331, 0.0523], ["Si", 0.6664, 0.6661, 0.0554], ["Si", 0.8351, 0.0028, 0.0539], ["Si", 0.6662, 0.1681, 0.0521], ["Si", 0.8336, 0.4985, 0.0539], ["Si", 0.0026, 0.8352, 0.0538], ["Si", 0.0001, 0.3335, 0.0523], ["C", 0.1667, 0.5, 0.0663], ["C", 0.3333, 0.8333, 0.0663], ["C", 0.1667, 1.0, 0.0663], ["C", 0.3333, 0.3333, 0.0663], ["C", 0.5, 0.6667, 0.0663], ["C", 0.5, 0.1667, 0.0663], ["C", 0.6667, 0.5, 0.0663], ["C", 0.8333, 0.8333, 0.0663], ["C", 0.6667, 1.0, 0.0663], ["C", 0.8333, 0.3333, 0.0663], ["C", 0.0, 0.6667, 0.0663], ["C", 0.0, 0.1667, 0.0663], ["Si", 0.1667, 0.5, 0.1063], ["Si", 0.3333, 0.8333, 0.1063], ["Si", 0.1667, 1.0, 0.1063], ["Si", 0.3333, 0.3333, 0.1063], ["Si", 0.5, 0.6667, 0.1063], ["Si", 0.5, 0.1667, 0.1063], ["Si", 0.6667, 0.5, 0.1063], ["Si", 0.8333, 0.8333, 0.1063], ["Si", 0.6667, 1.0, 0.1063], ["Si", 0.8333, 0.3333, 0.1063], ["Si", 0.0, 0.6667, 0.1063], ["Si", 0.0, 0.1667, 0.1063], ["C", 0.1667, 0.6667, 0.1196], ["C", 0.3333, 0.0, 0.1196], ["C", 0.1667, 0.1667, 0.1196], ["C", 0.3333, 0.5, 0.1196], ["C", 0.5, 0.8333, 0.1196], ["C", 0.5, 0.3333, 0.1196], ["C", 0.6667, 0.6667, 0.1196], ["C", 0.8333, 0.0, 0.1196], ["C", 0.6667, 0.1667, 0.1196], ["C", 0.8333, 0.5, 0.1196], ["C", 0.0, 0.8333, 0.1196], ["C", 0.0, 0.3333, 0.1196], ["Si", 0.1667, 0.6667, 0.1594], ["Si", 0.3333, 0.0, 0.1594], ["Si", 0.1667, 0.1667, 0.1594], ["Si", 0.3333, 0.5, 0.1594], ["Si", 0.5, 0.8333, 0.1594], ["Si", 0.5, 0.3333, 0.1594], ["Si", 0.6667, 0.6667, 0.1594], ["Si", 0.8333, 0.0, 0.1594], ["Si", 0.6667, 0.1667, 0.1594], ["Si", 0.8333, 0.5, 0.1594], ["Si", 0.0, 0.8333, 0.1594], ["Si", 0.0, 0.3333, 0.1594], ["C", 1.0, 0.5, 0.1726], ["C", 0.1667, 0.8333, 0.1726], ["C", 0.0, 0.0, 0.1726], ["C", 0.1667, 0.3333, 0.1726], ["C", 0.3333, 0.6667, 0.1726], ["C", 0.3333, 0.1667, 0.1726], ["C", 0.5, 0.5, 0.1726], ["C", 0.6667, 0.8333, 0.1726], ["C", 0.5, 1.0, 0.1726], ["C", 0.6667, 0.3333, 0.1726], ["C", 0.8333, 0.6667, 0.1726], ["C", 0.8333, 0.1667, 0.1726], ["Si", 1.0, 0.5, 0.2125], ["Si", 0.1667, 0.8333, 0.2125], ["Si", 0.0, 0.0, 0.2125], ["Si", 0.1667, 0.3333, 0.2125], ["Si", 0.3333, 0.6667, 0.2125], ["Si", 0.3333, 0.1667, 0.2125], ["Si", 0.5, 0.5, 0.2125], ["Si", 0.6667, 0.8333, 0.2125], ["Si", 0.5, 1.0, 0.2125], ["Si", 0.6667, 0.3333, 0.2125], ["Si", 0.8333, 0.6667, 0.2125], ["Si", 0.8333, 0.1667, 0.2125], ["C", 0.1667, 0.6667, 0.2258], ["C", 0.3333, 0.0, 0.2258], ["C", 0.1667, 0.1667, 0.2258], ["C", 0.3333, 0.5, 0.2258], ["C", 0.5, 0.8333, 0.2258], ["C", 0.5, 0.3333, 0.2258], ["C", 0.6667, 0.6667, 0.2258], ["C", 0.8333, 0.0, 0.2258], ["C", 0.6667, 0.1667, 0.2258], ["C", 0.8333, 0.5, 0.2258], ["C", 0.0, 0.8333, 0.2258], ["C", 0.0, 0.3333, 0.2258], ["H", 0.1667, 0.6667, 0.2484], ["H", 0.3333, 0.0, 0.2484], ["H", 0.1667, 0.1667, 0.2484], ["H", 0.3333, 0.5, 0.2484], ["H", 0.5, 0.8333, 0.2484], ["H", 0.5, 0.3333, 0.2484], ["H", 0.6667, 0.6667, 0.2484], ["H", 0.8333, 0.0, 0.2484], ["H", 0.6667, 0.1667, 0.2484], ["H", 0.8333, 0.5, 0.2484], ["H", 0.0, 0.8333, 0.2484], ["H", 0.0, 0.3333, 0.2484], ["O", 0.8697, 0.2696, 0.7189], ["O", 0.475, 0.9685, 0.834], ["Ba", 0.6359, 0.2706, 0.7084], ["O", 0.8271, 0.1555, 0.964], ["O", 0.7529, 0.5489, 0.867], ["Ba", 0.4401, 0.721, 0.8079], ["O", 0.3237, 0.6631, 0.9661], ["O", 0.8304, 0.5244, 0.6646], ["O", 0.1693, 0.1698, 0.8782], ["Ba", 0.5877, 0.2059, 0.7907], ["Hf", 0.7448, 0.7364, 0.8718], ["O", 0.0026, 0.108, 0.7519], ["O", 0.6569, 0.8511, 0.8538], ["O", 0.3442, 0.1599, 0.6136], ["O", 0.237, 0.458, 0.8324], ["O", 0.5169, 0.5087, 0.6139], ["Ba", 0.9168, 0.3146, 0.6512], ["O", 0.8613, 0.1406, 0.8724], ["Ba", 0.3219, 0.5141, 0.6509], ["O", 0.0523, 0.8287, 0.6699], ["O", 0.1136, 0.5847, 0.6695], ["O", 0.9503, 0.972, 0.6125], ["O", 0.1488, 0.8127, 0.9637], ["O", 0.4199, 0.2425, 0.8311], ["Hf", 0.033, 0.677, 0.6435], ["O", 0.201, 0.8072, 0.7338], ["O", 0.6164, 0.1247, 0.665], ["O", 0.1479, 0.6864, 0.8176], ["Ba", 0.8856, 0.7181, 0.9382], ["O", 0.095, 0.8781, 0.7818], ["O", 0.4972, 0.0069, 0.6118], ["O", 0.7731, 0.0906, 0.8078], ["Hf", 0.2766, 0.3051, 0.8444], ["O", 0.672, 0.3699, 0.9652], ["Ba", 0.1609, 0.5018, 0.7173], ["O", 0.5397, 0.2545, 0.8992], ["O", 0.3292, 0.1737, 0.9639], ["O", 0.3701, 0.6906, 0.6139], ["Ba", 0.5731, 0.8269, 0.9421], ["Hf", 0.523, 0.1791, 0.6356], ["O", 0.4852, 0.0517, 0.7447], ["Hf", 0.9734, 0.0456, 0.8606], ["Ba", 0.9438, 0.6749, 0.7106], ["O", 0.784, 0.9331, 0.6964], ["Ba", 0.0163, 0.2979, 0.7894], ["O", 0.5805, 0.6011, 0.793], ["O", 0.0887, 0.2308, 0.6907], ["O", 0.1587, 0.8287, 0.6139], ["O", 0.5975, 0.8368, 0.747], ["Hf", 0.5403, 0.5178, 0.7556], ["O", 0.9722, 0.5173, 0.7638], ["Ba", 0.3807, 0.649, 0.8757], ["O", 0.002, 0.512, 0.6134], ["Hf", 0.6643, 0.5256, 0.6447], ["O", 0.9133, 0.8546, 0.8413], ["Hf", 0.6825, 0.0617, 0.8442], ["Hf", 0.1664, 0.6122, 0.9335], ["O", 0.5402, 0.5675, 0.9674], ["O", 0.5034, 0.0068, 0.9639], ["O", 0.3037, 0.6919, 0.7653], ["O", 0.6723, 0.3422, 0.6131], ["Ba", 0.2349, 0.0674, 0.7427], ["O", 0.0889, 0.1462, 0.8247], ["O", 0.6169, 0.6476, 0.6699], ["Ba", 0.4135, 0.3999, 0.9277], ["O", 0.1564, 0.3244, 0.6159], ["O", 0.8316, 0.6558, 0.6153], ["O", 0.1777, 0.4674, 0.9101], ["O", 0.8053, 0.1406, 0.6124], ["O", 0.9989, 0.5027, 0.9647], ["Hf", 0.4183, 0.8498, 0.7352], ["O", 0.1811, 0.3416, 0.9653], ["Ba", 0.9806, 0.507, 0.8587], ["Hf", 0.6117, 0.7422, 0.709], ["O", 0.6144, 0.6774, 0.9051], ["O", 0.9024, 0.897, 0.8953], ["O", 0.7155, 0.6517, 0.734], ["O", 0.5183, 0.3293, 0.6619], ["Ba", 0.6361, 0.9067, 0.6416], ["O", 0.7093, 0.2724, 0.8461], ["O", 0.4911, 0.3156, 0.7555], ["O", 0.3385, 0.7801, 0.9144], ["Ba", 0.8366, 0.8712, 0.7862], ["O", 0.0069, 0.6091, 0.9098], ["O", 0.4221, 0.5423, 0.7268], ["Ba", 0.3315, 0.0102, 0.9261], ["Hf", 0.9222, 0.1211, 0.7151], ["Ba", 0.7807, 0.3129, 0.9275], ["O", 0.4508, 0.7832, 0.6976], ["Ba", 0.0263, 0.1715, 0.929], ["O", 0.968, 0.9668, 0.9653], ["Hf", 0.5793, 0.3475, 0.8628], ["Ba", 0.128, 0.0738, 0.6488], ["O", 0.4458, 0.437, 0.8697], ["Hf", 0.1242, 0.705, 0.7756], ["Ba", 0.2078, 0.941, 0.8318]]}, "structure_after_r2scan": {"lattice_angstrom": [[9.228, 5.328, 0.0], [-9.228, 5.328, 0.0], [0.0, 0.0, 47.391]], "sites_fractional": [["Si", 0.0015, 0.4995, 0.5789], ["Si", 0.1657, 0.8308, 0.5793], ["Si", 0.9914, 0.9925, 0.5792], ["Si", 0.1617, 0.3278, 0.5812], ["Si", 0.3367, 0.6665, 0.5803], ["Si", 0.3312, 0.163, 0.5787], ["Si", 0.4986, 0.4977, 0.5791], ["Si", 0.6678, 0.8334, 0.5695], ["Si", 0.4976, 0.0016, 0.5771], ["Si", 0.6687, 0.3352, 0.5771], ["Si", 0.8372, 0.6663, 0.5797], ["Si", 0.8269, 0.1618, 0.5787], ["C", 0.1696, 0.666, 0.5657], ["C", 0.3302, 0.9973, 0.5647], ["C", 0.1631, 0.1624, 0.5665], ["C", 0.3316, 0.497, 0.5665], ["C", 0.5001, 0.834, 0.5648], ["C", 0.4991, 0.3323, 0.5653], ["C", 0.6678, 0.6648, 0.5656], ["C", 0.8325, 0.0004, 0.5634], ["C", 0.6648, 0.1672, 0.5643], ["C", 0.8346, 0.5008, 0.565], ["C", 0.9991, 0.8307, 0.5654], ["C", 0.9972, 0.3299, 0.5661], ["Si", 0.1671, 0.6661, 0.5259], ["Si", 0.3322, 0.9996, 0.5253], ["Si", 0.1662, 0.1658, 0.5262], ["Si", 0.3318, 0.4985, 0.5262], ["Si", 0.4992, 0.8335, 0.5243], ["Si", 0.499, 0.3327, 0.5255], ["Si", 0.6672, 0.6656, 0.5246], ["Si", 0.8341, 0.0011, 0.524], ["Si", 0.6666, 0.1675, 0.525], ["Si", 0.8342, 0.5005, 0.5254], ["Si", 0.0003, 0.8326, 0.5257], ["Si", 0.9997, 0.333, 0.5261], ["C", 0.1667, 0.5, 0.512], ["C", 0.3333, 0.8333, 0.512], ["C", 0.1667, 1.0, 0.512], ["C", 0.3333, 0.3333, 0.512], ["C", 0.5, 0.6667, 0.512], ["C", 0.5, 0.1667, 0.512], ["C", 0.6667, 0.5, 0.512], ["C", 0.8333, 0.8333, 0.512], ["C", 0.6667, 1.0, 0.512], ["C", 0.8333, 0.3333, 0.512], ["C", 0.0, 0.6667, 0.512], ["C", 0.0, 0.1667, 0.512], ["Si", 0.1667, 0.5, 0.472], ["Si", 0.3333, 0.8333, 0.472], ["Si", 0.1667, 1.0, 0.472], ["Si", 0.3333, 0.3333, 0.472], ["Si", 0.5, 0.6667, 0.472], ["Si", 0.5, 0.1667, 0.472], ["Si", 0.6667, 0.5, 0.472], ["Si", 0.8333, 0.8333, 0.472], ["Si", 0.6667, 1.0, 0.472], ["Si", 0.8333, 0.3333, 0.472], ["Si", 0.0, 0.6667, 0.472], ["Si", 0.0, 0.1667, 0.472], ["C", 0.1667, 0.6667, 0.4587], ["C", 0.3333, 0.0, 0.4587], ["C", 0.1667, 0.1667, 0.4587], ["C", 0.3333, 0.5, 0.4587], ["C", 0.5, 0.8333, 0.4587], ["C", 0.5, 0.3333, 0.4587], ["C", 0.6667, 0.6667, 0.4587], ["C", 0.8333, 0.0, 0.4587], ["C", 0.6667, 0.1667, 0.4587], ["C", 0.8333, 0.5, 0.4587], ["C", 0.0, 0.8333, 0.4587], ["C", 0.0, 0.3333, 0.4587], ["Si", 0.1667, 0.6667, 0.4189], ["Si", 0.3333, 0.0, 0.4189], ["Si", 0.1667, 0.1667, 0.4189], ["Si", 0.3333, 0.5, 0.4189], ["Si", 0.5, 0.8333, 0.4189], ["Si", 0.5, 0.3333, 0.4189], ["Si", 0.6667, 0.6667, 0.4189], ["Si", 0.8333, 0.0, 0.4189], ["Si", 0.6667, 0.1667, 0.4189], ["Si", 0.8333, 0.5, 0.4189], ["Si", 0.0, 0.8333, 0.4189], ["Si", 0.0, 0.3333, 0.4189], ["C", 1.0, 0.5, 0.4057], ["C", 0.1667, 0.8333, 0.4057], ["C", 0.0, 0.0, 0.4057], ["C", 0.1667, 0.3333, 0.4057], ["C", 0.3333, 0.6667, 0.4057], ["C", 0.3333, 0.1667, 0.4057], ["C", 0.5, 0.5, 0.4057], ["C", 0.6667, 0.8333, 0.4057], ["C", 0.5, 1.0, 0.4057], ["C", 0.6667, 0.3333, 0.4057], ["C", 0.8333, 0.6667, 0.4057], ["C", 0.8333, 0.1667, 0.4057], ["Si", 1.0, 0.5, 0.3657], ["Si", 0.1667, 0.8333, 0.3657], ["Si", 0.0, 0.0, 0.3657], ["Si", 0.1667, 0.3333, 0.3657], ["Si", 0.3333, 0.6667, 0.3657], ["Si", 0.3333, 0.1667, 0.3657], ["Si", 0.5, 0.5, 0.3657], ["Si", 0.6667, 0.8333, 0.3657], ["Si", 0.5, 1.0, 0.3657], ["Si", 0.6667, 0.3333, 0.3657], ["Si", 0.8333, 0.6667, 0.3657], ["Si", 0.8333, 0.1667, 0.3657], ["C", 0.1667, 0.6667, 0.3524], ["C", 0.3333, 0.0, 0.3524], ["C", 0.1667, 0.1667, 0.3524], ["C", 0.3333, 0.5, 0.3524], ["C", 0.5, 0.8333, 0.3524], ["C", 0.5, 0.3333, 0.3524], ["C", 0.6667, 0.6667, 0.3524], ["C", 0.8333, 0.0, 0.3524], ["C", 0.6667, 0.1667, 0.3524], ["C", 0.8333, 0.5, 0.3524], ["C", 0.0, 0.8333, 0.3524], ["C", 0.0, 0.3333, 0.3524], ["H", 0.1667, 0.6667, 0.3299], ["H", 0.3333, 0.0, 0.3299], ["H", 0.1667, 0.1667, 0.3299], ["H", 0.3333, 0.5, 0.3299], ["H", 0.5, 0.8333, 0.3299], ["H", 0.5, 0.3333, 0.3299], ["H", 0.6667, 0.6667, 0.3299], ["H", 0.8333, 0.0, 0.3299], ["H", 0.6667, 0.1667, 0.3299], ["H", 0.8333, 0.5, 0.3299], ["H", 0.0, 0.8333, 0.3299], ["H", 0.0, 0.3333, 0.3299], ["Si", 0.0028, 0.4995, 0.9989], ["Si", 0.1684, 0.8296, 0.9975], ["Si", 0.9964, 0.9962, 0.9985], ["Si", 0.17, 0.3348, 0.9984], ["Si", 0.3287, 0.6616, 0.9998], ["Si", 0.3299, 0.1675, 0.9973], ["Si", 0.5033, 0.5095, 0.9996], ["Si", 0.6688, 0.8367, 0.0095], ["Si", 0.5015, 0.0071, 0.9974], ["Si", 0.6626, 0.3389, 0.9977], ["Si", 0.8367, 0.6674, 0.0098], ["Si", 0.8327, 0.1686, 0.9978], ["C", 0.1661, 0.6661, 0.0133], ["C", 0.3326, 0.0, 0.0115], ["C", 0.163, 0.1637, 0.0122], ["C", 0.335, 0.5014, 0.0136], ["C", 0.4993, 0.8344, 0.0122], ["C", 0.4977, 0.3371, 0.012], ["C", 0.6704, 0.6697, 0.0158], ["C", 0.8348, 0.0035, 0.0135], ["C", 0.6673, 0.1717, 0.0117], ["C", 0.834, 0.4991, 0.0132], ["C", 0.0037, 0.8345, 0.0132], ["C", 0.0002, 0.3328, 0.0123], ["Si", 0.1666, 0.666, 0.0527], ["Si", 0.3335, 0.0003, 0.0517], ["Si", 0.1662, 0.1663, 0.052], ["Si", 0.3324, 0.4988, 0.0528], ["Si", 0.4989, 0.8339, 0.0535], ["Si", 0.4981, 0.3328, 0.052], ["Si", 0.6663, 0.666, 0.0556], ["Si", 0.8349, 0.0025, 0.0538], ["Si", 0.6662, 0.1681, 0.0518], ["Si", 0.8337, 0.4985, 0.0537], ["Si", 0.0025, 0.8347, 0.0537], ["Si", 0.0003, 0.3334, 0.0521], ["C", 0.1667, 0.5, 0.0663], ["C", 0.3333, 0.8333, 0.0663], ["C", 0.1667, 1.0, 0.0663], ["C", 0.3333, 0.3333, 0.0663], ["C", 0.5, 0.6667, 0.0663], ["C", 0.5, 0.1667, 0.0663], ["C", 0.6667, 0.5, 0.0663], ["C", 0.8333, 0.8333, 0.0663], ["C", 0.6667, 1.0, 0.0663], ["C", 0.8333, 0.3333, 0.0663], ["C", 0.0, 0.6667, 0.0663], ["C", 0.0, 0.1667, 0.0663], ["Si", 0.1667, 0.5, 0.1063], ["Si", 0.3333, 0.8333, 0.1063], ["Si", 0.1667, 1.0, 0.1063], ["Si", 0.3333, 0.3333, 0.1063], ["Si", 0.5, 0.6667, 0.1063], ["Si", 0.5, 0.1667, 0.1063], ["Si", 0.6667, 0.5, 0.1063], ["Si", 0.8333, 0.8333, 0.1063], ["Si", 0.6667, 1.0, 0.1063], ["Si", 0.8333, 0.3333, 0.1063], ["Si", 0.0, 0.6667, 0.1063], ["Si", 0.0, 0.1667, 0.1063], ["C", 0.1667, 0.6667, 0.1196], ["C", 0.3333, 0.0, 0.1196], ["C", 0.1667, 0.1667, 0.1196], ["C", 0.3333, 0.5, 0.1196], ["C", 0.5, 0.8333, 0.1196], ["C", 0.5, 0.3333, 0.1196], ["C", 0.6667, 0.6667, 0.1196], ["C", 0.8333, 0.0, 0.1196], ["C", 0.6667, 0.1667, 0.1196], ["C", 0.8333, 0.5, 0.1196], ["C", 0.0, 0.8333, 0.1196], ["C", 0.0, 0.3333, 0.1196], ["Si", 0.1667, 0.6667, 0.1594], ["Si", 0.3333, 0.0, 0.1594], ["Si", 0.1667, 0.1667, 0.1594], ["Si", 0.3333, 0.5, 0.1594], ["Si", 0.5, 0.8333, 0.1594], ["Si", 0.5, 0.3333, 0.1594], ["Si", 0.6667, 0.6667, 0.1594], ["Si", 0.8333, 0.0, 0.1594], ["Si", 0.6667, 0.1667, 0.1594], ["Si", 0.8333, 0.5, 0.1594], ["Si", 0.0, 0.8333, 0.1594], ["Si", 0.0, 0.3333, 0.1594], ["C", 1.0, 0.5, 0.1726], ["C", 0.1667, 0.8333, 0.1726], ["C", 0.0, 0.0, 0.1726], ["C", 0.1667, 0.3333, 0.1726], ["C", 0.3333, 0.6667, 0.1726], ["C", 0.3333, 0.1667, 0.1726], ["C", 0.5, 0.5, 0.1726], ["C", 0.6667, 0.8333, 0.1726], ["C", 0.5, 1.0, 0.1726], ["C", 0.6667, 0.3333, 0.1726], ["C", 0.8333, 0.6667, 0.1726], ["C", 0.8333, 0.1667, 0.1726], ["Si", 1.0, 0.5, 0.2125], ["Si", 0.1667, 0.8333, 0.2125], ["Si", 0.0, 0.0, 0.2125], ["Si", 0.1667, 0.3333, 0.2125], ["Si", 0.3333, 0.6667, 0.2125], ["Si", 0.3333, 0.1667, 0.2125], ["Si", 0.5, 0.5, 0.2125], ["Si", 0.6667, 0.8333, 0.2125], ["Si", 0.5, 1.0, 0.2125], ["Si", 0.6667, 0.3333, 0.2125], ["Si", 0.8333, 0.6667, 0.2125], ["Si", 0.8333, 0.1667, 0.2125], ["C", 0.1667, 0.6667, 0.2258], ["C", 0.3333, 0.0, 0.2258], ["C", 0.1667, 0.1667, 0.2258], ["C", 0.3333, 0.5, 0.2258], ["C", 0.5, 0.8333, 0.2258], ["C", 0.5, 0.3333, 0.2258], ["C", 0.6667, 0.6667, 0.2258], ["C", 0.8333, 0.0, 0.2258], ["C", 0.6667, 0.1667, 0.2258], ["C", 0.8333, 0.5, 0.2258], ["C", 0.0, 0.8333, 0.2258], ["C", 0.0, 0.3333, 0.2258], ["H", 0.1667, 0.6667, 0.2484], ["H", 0.3333, 0.0, 0.2484], ["H", 0.1667, 0.1667, 0.2484], ["H", 0.3333, 0.5, 0.2484], ["H", 0.5, 0.8333, 0.2484], ["H", 0.5, 0.3333, 0.2484], ["H", 0.6667, 0.6667, 0.2484], ["H", 0.8333, 0.0, 0.2484], ["H", 0.6667, 0.1667, 0.2484], ["H", 0.8333, 0.5, 0.2484], ["H", 0.0, 0.8333, 0.2484], ["H", 0.0, 0.3333, 0.2484], ["O", 0.8755, 0.2656, 0.7157], ["O", 0.4908, 0.9682, 0.831], ["Ba", 0.6398, 0.2682, 0.7072], ["O", 0.831, 0.1519, 0.9639], ["O", 0.7601, 0.5408, 0.866], ["Ba", 0.449, 0.709, 0.8095], ["O", 0.3257, 0.6631, 0.9659], ["O", 0.8352, 0.5204, 0.6634], ["O", 0.1812, 0.1565, 0.8794], ["Ba", 0.5976, 0.1952, 0.7894], ["Hf", 0.7536, 0.7286, 0.8721], ["O", 0.014, 0.1069, 0.751], ["O", 0.6582, 0.8384, 0.8548], ["O", 0.3427, 0.1594, 0.6133], ["O", 0.2504, 0.4443, 0.8326], ["O", 0.5199, 0.5076, 0.6133], ["Ba", 0.9207, 0.3074, 0.6503], ["O", 0.8719, 0.1306, 0.8727], ["Ba", 0.3263, 0.5053, 0.6499], ["O", 0.0605, 0.822, 0.6704], ["O", 0.1201, 0.5788, 0.6687], ["O", 0.9518, 0.9716, 0.6119], ["O", 0.1505, 0.8107, 0.9635], ["O", 0.4326, 0.2346, 0.8312], ["Hf", 0.0384, 0.6715, 0.6429], ["O", 0.2117, 0.7907, 0.7331], ["O", 0.6123, 0.1208, 0.6643], ["O", 0.1593, 0.6748, 0.8175], ["Ba", 0.8847, 0.7106, 0.9395], ["O", 0.1076, 0.8676, 0.7809], ["O", 0.4954, 0.0069, 0.6113], ["O", 0.7898, 0.0803, 0.8087], ["Hf", 0.2886, 0.2921, 0.8455], ["O", 0.6706, 0.3689, 0.9643], ["Ba", 0.1693, 0.4951, 0.7165], ["O", 0.552, 0.2429, 0.8991], ["O", 0.3259, 0.1686, 0.9634], ["O", 0.3684, 0.6864, 0.6137], ["Ba", 0.5765, 0.8239, 0.9426], ["Hf", 0.5201, 0.1776, 0.635], ["O", 0.4905, 0.0439, 0.7434], ["Hf", 0.9849, 0.0358, 0.8613], ["Ba", 0.9543, 0.6611, 0.7101], ["O", 0.7982, 0.9314, 0.6943], ["Ba", 0.0344, 0.291, 0.7906], ["O", 0.5962, 0.6028, 0.7909], ["O", 0.0947, 0.2251, 0.69], ["O", 0.1581, 0.8259, 0.6135], ["O", 0.6182, 0.8405, 0.7452], ["Hf", 0.5508, 0.5129, 0.7539], ["O", 0.9902, 0.506, 0.7631], ["Ba", 0.3873, 0.6327, 0.8768], ["O", 0.002, 0.5078, 0.613], ["Hf", 0.6689, 0.5236, 0.6436], ["O", 0.918, 0.8455, 0.8414], ["Hf", 0.6937, 0.0531, 0.8442], ["Hf", 0.1677, 0.6065, 0.9336], ["O", 0.5449, 0.57, 0.9677], ["O", 0.506, 0.0041, 0.9635], ["O", 0.3232, 0.6901, 0.7662], ["O", 0.6707, 0.3392, 0.6127], ["Ba", 0.2423, 0.0555, 0.741], ["O", 0.1039, 0.1337, 0.8256], ["O", 0.6233, 0.6477, 0.6684], ["Ba", 0.4357, 0.3932, 0.9288], ["O", 0.156, 0.322, 0.6153], ["O", 0.8338, 0.6543, 0.6145], ["O", 0.1717, 0.4604, 0.9093], ["O", 0.8025, 0.1354, 0.612], ["O", 0.9993, 0.5002, 0.9647], ["Hf", 0.4326, 0.8432, 0.735], ["O", 0.1854, 0.3446, 0.965], ["Ba", 0.9905, 0.5, 0.8593], ["Hf", 0.6265, 0.7412, 0.7075], ["O", 0.6258, 0.6698, 0.9062], ["O", 0.9138, 0.8868, 0.8955], ["O", 0.7248, 0.643, 0.7316], ["O", 0.5192, 0.3295, 0.6614], ["Ba", 0.6231, 0.9015, 0.6418], ["O", 0.7215, 0.2642, 0.8458], ["O", 0.4979, 0.3091, 0.7542], ["O", 0.3395, 0.7719, 0.9137], ["Ba", 0.8469, 0.864, 0.7852], ["O", 0.0092, 0.6066, 0.9103], ["O", 0.4316, 0.5411, 0.7262], ["Ba", 0.3309, 0.0026, 0.926], ["Hf", 0.9288, 0.117, 0.7143], ["Ba", 0.7877, 0.307, 0.9283], ["O", 0.4638, 0.7811, 0.6967], ["Ba", 0.0368, 0.1675, 0.9294], ["O", 0.9656, 0.9626, 0.9653], ["Hf", 0.5908, 0.3374, 0.8627], ["Ba", 0.1247, 0.0629, 0.6485], ["O", 0.4559, 0.4245, 0.8709], ["Hf", 0.1387, 0.6948, 0.7752], ["Ba", 0.2175, 0.9302, 0.8308]]}, "definitions": "The barrier for holes is the channel's valence edge less the insulator's, and that for electrons is the insulator's conduction edge less the channel's. By our own rule, the glass's valence edge passes over one filled level for every 20 anions, which in oxides usually puts it 0.2 to 0.7 eV under the highest, and with nitrogen can put it further. Its conduction edge passes over up to as many empty levels that are spread over fewer than ten atoms.", "run_times": ["r²SCAN and HSE06 on the channel's crystal (8 atoms): 8 s on 16 vCPUs (Intel Xeon).", "melt, quench and vibrations of the glass with PET-MAD, 6 runs (96 atoms): 1,616 to 1,726 s each on 4 vCPUs (AMD EPYC).", "r²SCAN relaxation of the glass in the DFT code, 6 runs (96 atoms): 256 to 1,363 s each on 16 vCPUs (AMD EPYC, Intel Xeon).", "levels of the glass in the DFT code, once with HSE06 and twice with dielectric-dependent PBE0, 6 runs (96 atoms): 517 to 951 s each on 16 vCPUs (AMD EPYC).", "melt and quench of the insulator on the channel with PET-MAD, 10 runs (264 atoms): 1,079 to 1,382 s each on 16 vCPUs (AMD EPYC).", "r²SCAN relaxation of the stack in the DFT code, 10 runs (360 atoms): 238 to 875 s each on 16 vCPUs (Intel Xeon)."]}